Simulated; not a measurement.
{"formula": "MoO(PO4)", "space_group": "Cc", "property": "piezoelectric response", "method": {"name": "r²SCAN+U (U = 2.7 eV on Mo), from the Berry phases and stresses of strained cells, the Born charges and the vibrations at Γ, at 0 K, with those charges from Berry phases, and with the electronic permittivity in HSE06, in its magnetic order", "program": "dft", "known_error": "In our tests of r²SCAN on three crystals like wurtzite, d₃₃ was 2 to 20% from the measured one, and a soft crystal's coefficients, or those whose electrons' and atoms' parts largely cancel, can be much further off; none of those tests was on a magnet."}, "notes": ["Perturbation theory here doesn't take r²SCAN with spin, so the electronic permittivity, on which k² and g rest in part, is HSE06's. In our tests HSE06's electronic permittivity was 5% below the measured one in MnO, and 7 to 25% below PBEsol+U's in four oxides.", "The coefficients are the independent ones of one domain, in Voigt's notation, with x along a and y in the plane of a and b. e is for a held strain, and d for a free crystal. Both change sign in the inverted crystal.", "The remaining notes are on the crystal's structure and ground state.", "The gap in r²SCAN+U may be too narrow, but a U on Mo or W can also open a gap in a crystal that is really a metal.", "r²SCAN+U can choose the wrong magnetic order, or give one to a crystal that really has none.", "A U can give moments to a compound with one d electron that really has none, as it does the metal SrVO₃, and VO₂, whose ions really pair."], "caution": "The crystal's structure or ground state is in some doubt; see the notes after the results.", "structure": {"cell": {"a": 7.456, "b": 7.125, "c": 7.38, "beta": 117.78}, "sites": [["Mo", "4a", 0, 0.2311, 0], ["P", "4a", 0.2071, 0.3667, 0.7092], ["O", "4a", 0.0513, 0.4933, 0.5417], ["O", "4a", 0.1019, 0.2342, 0.7935], ["O", "4a", 0.2131, 0.1681, 0.212], ["O", "4a", 0.3104, 0.2391, 0.6181], ["O", "4a", 0.3667, 0.4866, 0.8818]], "relaxed_in": "r²SCAN+U (U = 2.7 eV on Mo)", "starting_structure": "a calculated one from the Materials Project"}, "values": {"largest_longitudinal_e_C_per_m2": 1.92, "largest_longitudinal_d_pC_per_N": 19.9, "largest_shear_d_pC_per_N": 19.6, "size_of_hydrostatic_d_pC_per_N": 10.4, "largest_longitudinal_g_mV_m_per_N": 168, "largest_thickness_coupling_k2_percent": 29.9, "largest_shear_thickness_coupling_k2_percent": 22.5, "largest_clamped_film_e31f_C_per_m2": 1.4, "largest_harvesting_figure_GPa": 17.7, "e_C_per_m2": {"e11": -0.03, "e12": -0.03, "e13": 0.66, "e15": 0.62, "e24": -0.01, "e26": -0.01, "e31": 0.05, "e32": -0.03, "e33": 1.07, "e35": 0.94}, "d_pC_per_N": {"d11": 1.0, "d12": -3.0, "d13": 7.3, "d15": 11.3, "d24": -0.3, "d26": -0.1, "d31": 1.9, "d32": -4.5, "d33": 11.5, "d35": 17.7}, "elastic_constants_GPa": {"C11": 250, "C12": 37.8, "C13": 80.7, "C22": 69.2, "C23": 16.0, "C33": 124, "C44": 28.7, "C55": 76.9, "C66": 48.2, "C15": -67.2, "C25": 1.7, "C35": -24.9, "C46": -1.7}}, "ground_state": {"method": "r²SCAN+U", "program": "dft", "energy_above_hull_meV_per_atom": 6, "magnetic_order": "antiferromagnetic"}, "notes_on_the_results": {"notes": ["The longitudinal e is largest in size along (x, y, z) = (0.52, 0.00, 0.86), at +1.92 C/m². Of that, −0.03 comes from the electrons with the atoms held, and +1.95 from the atoms' shifts, to which the vibration at 886 cm⁻¹ (88% O and 11% Mo, by kinetic energy) gives +1.47.", "A plate's most nearly longitudinal thickness vibration has a coupling k² of up to 29.9%, with the plate's normal along (x, y, z) = (0.47, 0.00, 0.88). Along it, the static permittivity with the cell held is 8.7, and the stiffness against stretching is 112 GPa. A shear thickness vibration's k² is up to 22.5%, with the normal along (x, y, z) = (0.90, 0.00, 0.43). Its motion is along (x, y, z) = (−0.10, 0.00, 0.99), with an e of 1.27 C/m² in size and a stiffness at zero field of 67.1 GPa. The static permittivity along that normal is 9.4.", "In a film that its substrate holds in the plane, the transverse coefficient e₃₁,f, which is the charge on its faces for a stretch in the plane, is up to 1.40 C/m² in size, with the film's normal along (x, y, z) = (0.49, 0.00, 0.87). With that normal, e₃₁,f is −1.40 C/m² for a stretch along (x, y, z) = (0.87, 0.00, −0.49), against −0.43 for one across that. Of the −1.40, +0.18 comes from the electrons with the atoms held, and −1.58 from the atoms' shifts. The harvesting figure e₃₁,f²/ε is up to 17.7 GPa, with the normal along (x, y, z) = (0.49, 0.00, 0.87), where the film's relative permittivity is 12.4.", "In size, the largest longitudinal d is 19.9 pC/N, along (x, y, z) = (0.52, 0.00, 0.85). The largest voltage coefficient g of a plate with electrodes on its faces, which is d over the free crystal's permittivity, both along its normal, is 168 mV m/N, along (x, y, z) = (0.49, 0.00, 0.87). The largest shear coefficient of any cut is 19.6 pC/N in size, with the field along (x, y, z) = (0.55, 0.55, 0.62), and the shear in a plane that contains the field. The hydrostatic coefficient, which is the polarisation that an equal pressure on all sides gives, is 10.4 pC/N in size.", "For comparison, the crystal was relaxed again and calculated wholly in PBEsol, with a U of 4.38 eV on Mo. Its volume there is 0.6% larger. Its gap on the k-mesh is then 1.67 eV. That gives a largest longitudinal e of 2.24 C/m² and d of 22.0 pC/N. That relaxation, and any run in PBEsol with phonons or Berry phases, count in this record's times, but not in its values.", "The remaining notes are on the crystal's structure and ground state.", "The crystal lies 6 meV per atom above another structure of this formula, one from the Materials Project in space group P4/n."]}, "run_times": {"this_property": ["r²SCAN+U finite-difference Γ-point phonons with their ground state (28 atoms, 48 k-points, spin-polarised): 9.8 min on 16 vCPUs (AMD EPYC).", "r²SCAN+U single point with Berry-phase polarisation, 45 runs (28 atoms, spin-polarised): from 44 s to 4.5 min (both of those: 4×4×4 k-mesh) on 4 vCPUs, summing to 78 min.", "r²SCAN+U single point with Berry-phase polarisation, 3 runs (28 atoms, 4×4×4 k-mesh, spin-polarised): 4 s each on one H100 GPU, summing to 12 s.", "r²SCAN+U single point with Berry-phase polarisation, 4 runs (28 atoms, spin-polarised): from 26 s (4×4×4 k-mesh) to 45 s (5×5×5 k-mesh) on 16 vCPUs, summing to 2.2 min.", "HSE06 single point (28 atoms, 16 k-points, spin-polarised): 5.2 min on 16 vCPUs (Intel Xeon 6975P-C).", "HSE06 DFPT permittivity and Born charges with their ground state (28 atoms, 16 k-points, further k-points of its own for the field's response, spin-polarised): 6.6 min on 32 vCPUs (AMD EPYC).", "PBEsol+U single point, 3 runs (28 atoms, spin-polarised): from 39 s (36 k-points) to 80 s (5×5×5 k-mesh) on 4 vCPUs (Intel Xeon), summing to 2.8 min.", "PBEsol+U search for the lowest filling of the orbitals (28 atoms, 8 k-points, spin-polarised, light settings): 59 s on 4 vCPUs (Intel Xeon 6975P-C).", "PBEsol+U relaxation (28 atoms, 36 k-points, spin-polarised, 7 steps): 29 s on 16 vCPUs (AMD EPYC).", "PBEsol+U single point with band energies, 2 runs (28 atoms, 5×5×5 k-mesh, spin-polarised): 1.8 min (bands at 20 k-points) and 4.9 min (bands at 76 k-points) on 4 vCPUs (Intel Xeon).", "PBEsol+U DFPT Γ-point phonons, permittivity and Born charges with their ground state (28 atoms, 48 k-points, further k-points of its own for the field's response, spin-polarised): 3.0 min on 16 vCPUs (AMD EPYC).", "PBEsol+U single point with Berry-phase polarisation, 6 runs (28 atoms, 5×5×5 k-mesh, spin-polarised): 39 s to 3.0 min each on 4 vCPUs, summing to 8.0 min.", "PBEsol+U single point with Berry-phase polarisation, 2 runs (28 atoms, 5×5×5 k-mesh, spin-polarised): 25 to 26 s each on 16 vCPUs.", "PBEsol+U single point with Berry-phase polarisation (28 atoms, 5×5×5 k-mesh, spin-polarised): 4 s on one H100 GPU.", "Together these used 16 vCPU-hours and 16 s of an H100."]}}